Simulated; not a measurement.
{"material": "amorphous Ga₀.₉Ca₀.₁O₁.₄₅ on GaN", "family": "amorphous insulators on GaN and silicon carbide", "design": {"channel": "GaN", "host": "Ga", "guest": "Ca", "share": 0.1, "nitrogen": 0}, "what": "one cell of amorphous Ga₀.₉Ca₀.₁O₁.₄₅", "formula": "Ca5Ga44O71", "method": "Quenched from the melt with the learned potential PET-MAD, which also gave the vibrations, and relaxed with its cell in r²SCAN (our DFT code). The gap with vibrations is from one snapshot, so its difference from the gap at rest is noisy. A gap is at Γ. It passes over one filled level for every 20 anions, and up to as many empty ones that are spread over fewer than ten atoms. The optical permittivity is from r²SCAN in VASP.", "check_against_measurements": {"summary": "Barriers for holes were compared with 18 photoemission values from three groups, mostly of simple oxides on GaN. A change of insulator within one group's values was 0.63 eV off, against 1.03 eV for predicting no change, but among the metal oxides alone it was hardly better than predicting no change. Barriers for electrons failed the same check (1.6 eV off, no better than no change), and oxynitrides, the interface's own dipole and the other properties are unchecked.", "properties": {"barrier for holes": {"bar": "missed, with an error in a change of 0.63 eV, where 0.5 was allowed and predicting no change gives 1.03", "least_change_taken_as_resolved": "0.65 eV"}}, "failed": {"barrier for electrons": "an error in a change of 1.63 eV, against a bar of 0.50 and 1.60 for predicting no change"}}, "known_limit": "Against 12 measured cases on GaN and SiC, ten of this method's conduction edges were within about 0.8 eV, as often high as low. MgO's was about 3 eV too low, and that of an oxide of Al and Ti 1.5 eV too high. So a change in the barrier for electrons between insulators was no better than predicting none.", "caveats": ["By our own rule, a cell is partly crystallised if its cations' strongest Bragg peak is over half a perfect crystal's. Glassy ones have 0.15 to 0.4 of it, and some lie between.", "The hybrid's gaps of these glasses can miss those of real films by about 2 eV either way. Silica's is 9.9 eV against a measured 8.9 (Afanas'ev and Stesmans, 2000), and MgO's barriers on GaN are 2.3 eV for holes and 0.1 for electrons, against a measured 1.2 and 2.8 (Supardan and colleagues, 2019)."], "quench_ps": 14.7, "partly_crystallised": false, "density_g_cm3": 4.761, "optical_permittivity_zz": 3.313, "gap_ev": {"r2scan": 2.722, "hse06": 3.861, "dielectric_dependent_pbe0": 5.116, "dielectric_dependent_pbe0_with_vibrations": 4.785}, "cations": {"Ca": {"anions_around": 6.4, "median_bond_angstrom": 2.456}, "Ga": {"anions_around": 4.341, "median_bond_angstrom": 1.88}}, "largest_force_left_ev_angstrom": 0.042, "structure_from_learned_potential": {"lattice_angstrom": [[11.559, 0.0, 0.0], [0.0, 11.559, 0.0], [0.0, 0.0, 11.559]], "sites_fractional": [["O", 0.6575, 0.8379, 0.9692], ["Ga", 0.1015, 0.8921, 0.2829], ["O", 0.744, 0.1471, 0.8807], ["O", 0.978, 0.7246, 0.0187], ["Ga", 0.0124, 0.8794, 0.0163], ["O", 0.9288, 0.2851, 0.8699], ["Ga", 0.6813, 0.6732, 0.1463], ["Ga", 0.8196, 0.3793, 0.8032], ["O", 0.6889, 0.3423, 0.0734], ["Ca", 0.0074, 0.4031, 0.2654], ["O", 0.302, 0.6211, 0.5224], ["O", 0.0948, 0.9936, 0.407], ["O", 0.2504, 0.94, 0.2459], ["Ga", 0.1915, 0.1044, 0.3455], ["O", 0.7308, 0.776, 0.2514], ["O", 0.0399, 0.5822, 0.7257], ["O", 0.9372, 0.2138, 0.2727], ["O", 0.9679, 0.4236, 0.4827], ["Ga", 0.994, 0.1261, 0.1469], ["Ga", 0.6397, 0.5061, 0.7107], ["O", 0.9968, 0.9498, 0.1641], ["O", 0.9603, 0.1613, 0.5142], ["O", 0.5507, 0.9836, 0.3319], ["O", 0.1008, 0.7655, 0.8288], ["O", 0.6664, 0.4092, 0.8384], ["Ga", 0.4261, 0.9883, 0.4268], ["Ga", 0.2416, 0.7321, 0.9038], ["O", 0.613, 0.6483, 0.792], ["Ga", 0.1902, 0.0657, 0.9327], ["Ca", 0.5432, 0.7655, 0.3405], ["O", 0.8029, 0.2774, 0.6732], ["Ga", 0.6392, 0.0753, 0.7933], ["O", 0.0479, 0.1142, 0.9832], ["Ca", 0.8489, 0.78, 0.4207], ["Ga", 0.675, 0.2586, 0.5778], ["O", 0.848, 0.7357, 0.8061], ["O", 0.8144, 0.509, 0.705], ["Ga", 0.8997, 0.1055, 0.9153], ["O", 0.0915, 0.3205, 0.0808], ["Ga", 0.4603, 0.5757, 0.1207], ["O", 0.7077, 0.3773, 0.3526], ["O", 0.1691, 0.4941, 0.3426], ["O", 0.1726, 0.2534, 0.4275], ["Ga", 0.9785, 0.6569, 0.8639], ["O", 0.932, 0.0525, 0.7537], ["Ga", 0.6906, 0.1865, 0.0327], ["O", 0.4704, 0.5066, 0.9822], ["Ga", 0.3291, 0.7766, 0.5565], ["O", 0.338, 0.2331, 0.6482], ["Ga", 0.28, 0.886, 0.1057], ["Ga", 0.3199, 0.2642, 0.4911], ["O", 0.4668, 0.9934, 0.589], ["O", 0.6023, 0.0655, 0.0811], ["O", 0.1773, 0.3734, 0.8409], ["O", 0.7621, 0.6237, 0.0207], ["Ga", 0.4362, 0.5269, 0.5296], ["Ga", 0.071, 0.7438, 0.6583], ["O", 0.3814, 0.8384, 0.4236], ["O", 0.843, 0.1247, 0.075], ["O", 0.5817, 0.1762, 0.6783], ["O", 0.6668, 0.8578, 0.4998], ["O", 0.7939, 0.6045, 0.4829], ["Ga", 0.7182, 0.7107, 0.8938], ["Ga", 0.6786, 0.9988, 0.4195], ["O", 0.0967, 0.7378, 0.2892], ["O", 0.2252, 0.0884, 0.7804], ["O", 0.5467, 0.5941, 0.4403], ["Ga", 0.1795, 0.6394, 0.1944], ["Ga", 0.8672, 0.1368, 0.388], ["O", 0.8197, 0.9877, 0.3458], ["Ga", 0.4322, 0.1093, 0.6964], ["Ga", 0.0434, 0.3723, 0.943], ["Ga", 0.7172, 0.4243, 0.2053], ["O", 0.1971, 0.8337, 0.616], ["O", 0.6954, 0.9358, 0.7298], ["O", 0.5182, 0.7289, 0.1254], ["O", 0.403, 0.7631, 0.8877], ["Ga", 0.4631, 0.0981, 0.9981], ["O", 0.3378, 0.1184, 0.4171], ["O", 0.8536, 0.506, 0.1992], ["Ga", 0.4465, 0.6519, 0.7756], ["Ga", 0.5038, 0.8267, 0.995], ["O", 0.4115, 0.9451, 0.0438], ["Ga", 0.0624, 0.3095, 0.5268], ["Ga", 0.5778, 0.8729, 0.6311], ["O", 0.0325, 0.6516, 0.5228], ["O", 0.4722, 0.5177, 0.6847], ["O", 0.7191, 0.1491, 0.4696], ["Ga", 0.6785, 0.5022, 0.4419], ["O", 0.3031, 0.1539, 0.0063], ["O", 0.9535, 0.508, 0.9331], ["O", 0.953, 0.8538, 0.6339], ["O", 0.0767, 0.5411, 0.1332], ["O", 0.4607, 0.7647, 0.6524], ["O", 0.4848, 0.0421, 0.8347], ["O", 0.2515, 0.7286, 0.0692], ["O", 0.1725, 0.9156, 0.9839], ["Ga", 0.9287, 0.5822, 0.0827], ["Ca", 0.09, 0.9996, 0.6062], ["Ca", 0.7542, 0.9466, 0.1359], ["Ga", 0.1567, 0.5558, 0.4854], ["O", 0.2817, 0.6084, 0.8006], ["O", 0.6331, 0.4114, 0.5726], ["O", 0.891, 0.9359, 0.928], ["O", 0.3888, 0.397, 0.4397], ["O", 0.5317, 0.237, 0.9531], ["O", 0.6025, 0.5408, 0.1987], ["O", 0.1834, 0.4329, 0.5942], ["Ga", 0.209, 0.2439, 0.7502], ["Ga", 0.8619, 0.8954, 0.7636], ["O", 0.0734, 0.2393, 0.6704], ["O", 0.3394, 0.3241, 0.2002], ["Ga", 0.181, 0.5024, 0.7393], ["Ga", 0.3124, 0.4391, 0.299], ["Ga", 0.9215, 0.1808, 0.6686], ["Ga", 0.5694, 0.3878, 0.9655], ["Ga", 0.2325, 0.2527, 0.1142], ["Ga", 0.9095, 0.5421, 0.5758], ["O", 0.3387, 0.5787, 0.2231], ["O", 0.1504, 0.1445, 0.201]]}, "structure_after_r2scan": {"lattice_angstrom": [[11.365, 0.077, -0.185], [0.077, 11.695, -0.339], [-0.185, -0.339, 11.571]], "sites_fractional": [["O", 0.6587, 0.8461, 0.9741], ["Ga", 0.1049, 0.8929, 0.2821], ["O", 0.7462, 0.1486, 0.8869], ["O", 0.993, 0.7162, 0.0021], ["Ga", 0.0116, 0.8726, 0.013], ["O", 0.938, 0.2831, 0.8611], ["Ga", 0.6822, 0.6776, 0.1429], ["Ga", 0.8281, 0.3974, 0.8151], ["O", 0.6969, 0.348, 0.0717], ["Ca", 0.0068, 0.4043, 0.2603], ["O", 0.297, 0.6219, 0.5223], ["O", 0.0947, 0.001, 0.4034], ["O", 0.2552, 0.9408, 0.2471], ["Ga", 0.1936, 0.11, 0.3499], ["O", 0.7308, 0.7775, 0.2563], ["O", 0.0348, 0.5392, 0.7326], ["O", 0.9407, 0.211, 0.2863], ["O", 0.989, 0.4307, 0.4926], ["Ga", 0.9945, 0.1208, 0.1544], ["Ga", 0.6371, 0.505, 0.7156], ["O", 0.9994, 0.9462, 0.1608], ["O", 0.9412, 0.1586, 0.5252], ["O", 0.5422, 0.97, 0.3267], ["O", 0.0979, 0.7538, 0.8085], ["O", 0.6672, 0.4114, 0.8404], ["Ga", 0.414, 0.9842, 0.4173], ["Ga", 0.2388, 0.7359, 0.9012], ["O", 0.6095, 0.6494, 0.8014], ["Ga", 0.1861, 0.0551, 0.9281], ["Ca", 0.543, 0.7553, 0.3407], ["O", 0.8081, 0.2909, 0.6757], ["Ga", 0.6404, 0.0752, 0.7949], ["O", 0.0469, 0.1037, 0.9897], ["Ca", 0.8461, 0.772, 0.4291], ["Ga", 0.6764, 0.2573, 0.5844], ["O", 0.8479, 0.7359, 0.7953], ["O", 0.8082, 0.5165, 0.7124], ["Ga", 0.8972, 0.0923, 0.9221], ["O", 0.0847, 0.3151, 0.0837], ["Ga", 0.4564, 0.5785, 0.1167], ["O", 0.7264, 0.385, 0.3468], ["O", 0.1684, 0.4898, 0.3431], ["O", 0.1638, 0.2551, 0.4304], ["Ga", 0.9769, 0.6462, 0.8466], ["O", 0.9291, 0.0538, 0.756], ["Ga", 0.6904, 0.1908, 0.0384], ["O", 0.4654, 0.5015, 0.9802], ["Ga", 0.3268, 0.7771, 0.5482], ["O", 0.3374, 0.2308, 0.6589], ["Ga", 0.2847, 0.8868, 0.1049], ["Ga", 0.303, 0.2901, 0.513], ["O", 0.4675, 0.9892, 0.5818], ["O", 0.5997, 0.0761, 0.0847], ["O", 0.1858, 0.3706, 0.8519], ["O", 0.7698, 0.639, 0.018], ["Ga", 0.4345, 0.5296, 0.5268], ["Ga", 0.079, 0.7638, 0.648], ["O", 0.378, 0.8322, 0.4177], ["O", 0.842, 0.1195, 0.0823], ["O", 0.5882, 0.1731, 0.6799], ["O", 0.6681, 0.8583, 0.4975], ["O", 0.8002, 0.6008, 0.4941], ["Ga", 0.7232, 0.7225, 0.8915], ["Ga", 0.6708, 0.9961, 0.4194], ["O", 0.0977, 0.7403, 0.281], ["O", 0.2084, 0.0833, 0.7783], ["O", 0.548, 0.5902, 0.4419], ["Ga", 0.1839, 0.6417, 0.1863], ["Ga", 0.8547, 0.1379, 0.3882], ["O", 0.8118, 0.9896, 0.3429], ["Ga", 0.4374, 0.1093, 0.6871], ["Ga", 0.0497, 0.3752, 0.9474], ["Ga", 0.7224, 0.4371, 0.2049], ["O", 0.2006, 0.8518, 0.6093], ["O", 0.6945, 0.9327, 0.7316], ["O", 0.5165, 0.7297, 0.1167], ["O", 0.3981, 0.7744, 0.8804], ["Ga", 0.4613, 0.1012, 0.9947], ["O", 0.3374, 0.1225, 0.429], ["O", 0.8589, 0.5196, 0.195], ["Ga", 0.4443, 0.6587, 0.7704], ["Ga", 0.5034, 0.8294, 0.9937], ["O", 0.412, 0.9504, 0.0441], ["Ga", 0.0355, 0.2869, 0.5175], ["Ga", 0.5759, 0.8718, 0.6259], ["O", 0.0404, 0.6461, 0.5413], ["O", 0.4708, 0.5208, 0.6818], ["O", 0.703, 0.1524, 0.462], ["Ga", 0.6823, 0.4982, 0.4502], ["O", 0.299, 0.1501, 0.0018], ["O", 0.9392, 0.4979, 0.9282], ["O", 0.9478, 0.8585, 0.622], ["O", 0.0825, 0.5391, 0.1185], ["O", 0.4617, 0.7643, 0.6479], ["O", 0.4831, 0.0457, 0.8287], ["O", 0.2567, 0.7283, 0.0669], ["O", 0.1739, 0.9054, 0.9753], ["Ga", 0.9295, 0.587, 0.0753], ["Ca", 0.0813, 0.0121, 0.6011], ["Ca", 0.742, 0.9514, 0.1486], ["Ga", 0.1535, 0.5355, 0.4947], ["O", 0.2834, 0.606, 0.8054], ["O", 0.6317, 0.408, 0.5709], ["O", 0.8921, 0.9284, 0.9203], ["O", 0.3889, 0.3957, 0.438], ["O", 0.5306, 0.238, 0.9542], ["O", 0.6046, 0.5509, 0.1966], ["O", 0.2168, 0.4253, 0.5991], ["Ga", 0.211, 0.2374, 0.7599], ["Ga", 0.8613, 0.8943, 0.755], ["O", 0.0789, 0.2427, 0.6662], ["O", 0.3419, 0.3277, 0.1914], ["Ga", 0.1907, 0.4899, 0.746], ["Ga", 0.3144, 0.4402, 0.2968], ["Ga", 0.9284, 0.1964, 0.7041], ["Ga", 0.5706, 0.3868, 0.9623], ["Ga", 0.2297, 0.2475, 0.1151], ["Ga", 0.915, 0.5403, 0.5933], ["O", 0.34, 0.5791, 0.2245], ["O", 0.1545, 0.1437, 0.2028]]}, "run_times": ["r²SCAN and HSE06 on the channel's crystal in our DFT code (4 atoms): 11 s on 16 vCPUs (Intel Xeon).", "melt, quench and vibrations of the glass with PET-MAD, 6 runs (120 atoms): 2,187 to 2,687 s each on 4 vCPUs (AMD EPYC).", "r²SCAN relaxation of the glass in our DFT code, 6 runs (120 atoms): 238 to 759 s each on 16 vCPUs (AMD EPYC, Intel Xeon).", "levels of the glass in our DFT code, once with HSE06 and twice with dielectric-dependent PBE0, 6 runs (120 atoms): 521 to 837 s each on 16 vCPUs (AMD EPYC, Intel Xeon).", "melt and quench of the insulator on the channel with PET-MAD, 10 runs (302 atoms): 956 to 1,864 s each on 16 vCPUs (AMD EPYC, Intel Xeon).", "r²SCAN relaxation of the stack in our DFT code, 10 runs (392 atoms): 348 to 717 s each on 16 vCPUs (AMD EPYC, Intel Xeon)."]}